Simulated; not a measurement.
{"formula": "Y7C2NI12", "space_group": "P-1", "property": "electric field gradients and quadrupole couplings", "method": {"name": "r²SCAN+rVV10", "program": "dft", "known_error": "In our tests on 74 crystals, 83 quadrupole couplings of various elements lay typically 10% from the measured ones, and within 25% four times in five, though small ones can be far off."}, "notes": ["The gradients are for atoms at rest. Vzz is the tensor's principal value of largest size. A coupling is the size of eQVzz/h, for the isotope's tabulated quadrupole moment Q (Stone, IAEA, INDC(NDS)-0833, 2021). A site's number counts its element's sites in the structure's order.", "Spin–orbit coupling is left out, which can move the gradients at and beside I. In our tests it moved some heavy elements' by next to nothing, and Bi's in Bi₂Se₃ by over half.", "The remaining notes are on the crystal's structure and ground state.", "The gap of a halide in r²SCAN+rVV10 is typically 25 to 35% too narrow, by our tests."], "caution": "Some of these results are doubtful; see the notes after them.", "structure": {"cell": {"a": 9.733, "b": 10.329, "c": 16.775, "alpha": 101.3, "beta": 92.84, "gamma": 112.81}, "sites": [["Y", "2i", 0.0188, 0.43, 0.1793], ["Y", "2i", 0.0492, 0.25, 0.6906], ["Y", "2i", 0.1432, 0.4516, 0.9802], ["Y", "2i", 0.1617, 0.5415, 0.3874], ["Y", "2i", 0.2198, 0.761, 0.1495], ["Y", "2i", 0.3702, 0.8876, 0.357], ["Y", "2i", 0.439, 0.568, 0.2358], ["C", "2i", 0.1365, 0.6808, 0.2843], ["C", "2i", 0.2566, 0.6384, 0.2662], ["N", "2i", 0.0593, 0.5487, 0.0842], ["I", "2i", 0.0449, 0.139, 0.8509], ["I", "2i", 0.0655, 0.7549, 0.6963], ["I", "2i", 0.112, 0.3993, 0.5489], ["I", "2i", 0.1602, 0.0322, 0.4136], ["I", "2i", 0.2064, 0.8255, 0.9692], ["I", "2i", 0.2296, 0.2862, 0.109], ["I", "2i", 0.2913, 0.5344, 0.8123], ["I", "2i", 0.3222, 0.1498, 0.662], ["I", "2i", 0.3756, 0.8016, 0.5208], ["I", "2i", 0.4093, 0.4267, 0.376], ["I", "2i", 0.4553, 0.0636, 0.2307], ["I", "2i", 0.4767, 0.6825, 0.0745]], "relaxed_in": "r²SCAN+rVV10", "starting_structure": "a measured one from the Crystallography Open Database"}, "values": {"sites": {"Y1": {"Vzz_1e21_V_per_m2": -12.8, "asymmetry": 0.5}, "Y2": {"Vzz_1e21_V_per_m2": -9.42, "asymmetry": 0.25}, "Y3": {"Vzz_1e21_V_per_m2": 12.8, "asymmetry": 0.08}, "Y4": {"Vzz_1e21_V_per_m2": 4.37, "asymmetry": 0.36}, "Y5": {"Vzz_1e21_V_per_m2": -11.6, "asymmetry": 0.34}, "Y6": {"Vzz_1e21_V_per_m2": -2.51, "asymmetry": 0.8}, "Y7": {"Vzz_1e21_V_per_m2": -7.35, "asymmetry": 0.3}, "C1": {"Vzz_1e21_V_per_m2": -2.03, "asymmetry": 0.12}, "C2": {"Vzz_1e21_V_per_m2": -2.0, "asymmetry": 0.12}, "N": {"Vzz_1e21_V_per_m2": 1.04, "asymmetry": 0.14, "isotope": "14N", "quadrupole_coupling_size_MHz": 0.512, "highest_NQR_line_MHz": 0.402}, "I1": {"Vzz_1e21_V_per_m2": -10.5, "asymmetry": 0.14, "Vzz_axis": "at 59° to its shortest bond (to Y)", "isotope": "127I", "quadrupole_coupling_size_MHz": 175, "highest_NQR_line_MHz": 52.2}, "I2": {"Vzz_1e21_V_per_m2": 16.7, "asymmetry": 0.91, "Vzz_axis": "at 23° to its shortest bond (to Y)", "isotope": "127I", "quadrupole_coupling_size_MHz": 277, "highest_NQR_line_MHz": 74.4}, "I3": {"Vzz_1e21_V_per_m2": -20.7, "asymmetry": 0.8, "Vzz_axis": "at 87° to its shortest bond (to Y)", "isotope": "127I", "quadrupole_coupling_size_MHz": 345, "highest_NQR_line_MHz": 94.3}, "I4": {"Vzz_1e21_V_per_m2": -14.0, "asymmetry": 0.37, "Vzz_axis": "at 85° to its shortest bond (to Y)", "isotope": "127I", "quadrupole_coupling_size_MHz": 233, "highest_NQR_line_MHz": 68.0}, "I5": {"Vzz_1e21_V_per_m2": -19.1, "asymmetry": 0.32, "Vzz_axis": "at 87° to its shortest bond (to Y)", "isotope": "127I", "quadrupole_coupling_size_MHz": 318, "highest_NQR_line_MHz": 93.5}, "I6": {"Vzz_1e21_V_per_m2": -11.8, "asymmetry": 0.25, "Vzz_axis": "at 59° to its shortest bond (to Y)", "isotope": "127I", "quadrupole_coupling_size_MHz": 196, "highest_NQR_line_MHz": 58.1}, "I7": {"Vzz_1e21_V_per_m2": 13.8, "asymmetry": 0.98, "isotope": "127I", "quadrupole_coupling_size_MHz": 230, "highest_NQR_line_MHz": 61.1}, "I8": {"Vzz_1e21_V_per_m2": -21.0, "asymmetry": 0.79, "Vzz_axis": "at 87° to its shortest bond (to Y)", "isotope": "127I", "quadrupole_coupling_size_MHz": 350, "highest_NQR_line_MHz": 95.7}, "I9": {"Vzz_1e21_V_per_m2": -24.0, "asymmetry": 0.91, "Vzz_axis": "at 88° to its shortest bond (to Y)", "isotope": "127I", "quadrupole_coupling_size_MHz": 399, "highest_NQR_line_MHz": 107}, "I10": {"Vzz_1e21_V_per_m2": -14.6, "asymmetry": 0.37, "Vzz_axis": "at 86° to its shortest bond (to Y)", "isotope": "127I", "quadrupole_coupling_size_MHz": 243, "highest_NQR_line_MHz": 71.2}, "I11": {"Vzz_1e21_V_per_m2": -16.8, "asymmetry": 0.93, "Vzz_axis": "at 88° to its shortest bond (to Y)", "isotope": "127I", "quadrupole_coupling_size_MHz": 279, "highest_NQR_line_MHz": 74.8}, "I12": {"Vzz_1e21_V_per_m2": -12.3, "asymmetry": 0.41, "Vzz_axis": "at 57° to its shortest bond (to Y)", "isotope": "127I", "quadrupole_coupling_size_MHz": 204, "highest_NQR_line_MHz": 59.3}}}, "ground_state": {"method": "r²SCAN+rVV10", "program": "dft", "energy_above_hull_meV_per_atom": 0, "magnetic_order": "none"}, "notes_on_the_results": {"notes": ["By Löwdin's projections, I3's p orbital along the axis of Vzz holds 1.87 electrons, and the two across it 1.73 each on average; I8's p orbital along the axis of Vzz holds 1.87 electrons, and the two across it 1.73 each on average; I9's p orbital along the axis of Vzz holds 1.87 electrons, and the two across it 1.72 each on average. These counts move charge from anions to cations, so they compare only between sites with like neighbours, and to about 0.03 electron. In our tests an imbalance of under 0.2 electron followed the gradient poorly.", "Where the asymmetry is near 1, Vzz's sign and axis say little."]}, "run_times": {"this_property": ["r²SCAN+rVV10 single point with electric field gradients (44 atoms, 32 k-points): 61 s on 16 vCPUs (AMD EPYC).", "r²SCAN+rVV10 single point (44 atoms, 32 k-points): 2.4 min on 16 vCPUs (Intel Xeon).", "Together these used 55 vCPU-minutes."]}}